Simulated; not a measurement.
{"formula": "BaLaCuO3", "space_group": "Cmcm", "property": "Bader charges", "method": {"name": "r²SCAN, with Bader's analysis of the density", "program": "our DFT code", "known_error": "In our tests on over 100 crystals, our DFT code's and VASP's mean charges of an element differed by 0.01 e in the median, and by about 0.3 e at most, in perchlorates, where our DFT code's match a calculation with all the electrons."}, "notes": ["Sites are numbered by element in the order of the structure's list, and are given only where an element's atoms differ by 0.05 e or more.", "A Bader charge is not an oxidation state: in a salt it's usually smaller, and in an alloy it also counts how the atoms share the space.", "Our own script averages the atoms' charges, and gives any maximum of the density on a bond between two like atoms of a non-metal or metalloid to those atoms.", "The remaining notes are on the crystal's structure and ground state.", "r²SCAN binds monovalent Cu in oxides too weakly against divalent Cu and the metal, by about 0.1 eV for each Cu atom in our test against measurement. So it makes Cu₂O unstable against CuO and Cu, though the real one is stable.", "r²SCAN puts Cu's and Ag's filled d levels too high, so such a compound's gap is typically 0.8 to 1.5 eV too narrow, and can close."], "values": {"mean_charges_e": {"Ba": 1.52, "La": 2.08, "Cu": 0.43, "O": -1.34}, "charges_of_unlike_sites_e": {"O1": -1.39, "O2": -1.32}, "mean_basin_volumes_Å3": {"Ba": 27.1, "La": 19.1, "Cu": 17.5, "O": 16.8}}, "structure": {"cell": {"a": 3.969, "b": 13.533, "c": 8.491}, "sites": [["Ba", "4c", 0, 0.3051, 0.25], ["La", "4a", 0, 0, 0], ["Cu", "4c", 0, 0.6123, 0.25], ["O", "4c", 0, 0.9215, 0.25], ["O", "8f", 0, 0.3862, 0.5395]], "relaxed_in": "r²SCAN", "starting_structure": "a calculated one from the Alexandria database"}, "ground_state": {"method": "r²SCAN", "program": "our DFT code", "energy_above_hull_meV_per_atom": 41, "magnetic_order": "none"}, "run_times": {"this_property": ["Our DFT code, r²SCAN single point with Bader charges (12 atoms, 192 k-points): 31 s on 4 vCPUs (AMD EPYC)."]}}